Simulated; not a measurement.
{"formula": "MgNi5Ga2", "space_group": "I4/mmm", "property": "orbital make-up of the electronic states", "method": {"name": "r²SCAN, with Löwdin's projections of the states", "program": "our DFT code", "known_error": "In our tests on 61 crystals, our DFT code and VASP agreed within 0.05 eV on a centre and 1 point on a share nine times in ten, but another choice of orbitals often changes a share by 10 to 60% of itself, and typically moves a centre by 0.1 eV, or by 0.3 for an early metal's d and 0.7 for a metal's p."}, "notes": ["Our DFT code projects the states on free atoms' orbitals, made orthogonal by Löwdin's method, and our own script averages over energy, so counts and shares are approximate.", "A shell's centre is the mean energy of the middle 80% of its filled states, over all its element's atoms, and its marks are the means around their 10% and 90% points. Its count includes its share of the bonds, so a formally empty shell has one too.", "Energies are from the Fermi level, and states are counted down to −12 eV, or −17 for Ga 4s and Ga 4p. A shell may have gaps between its marks, so its centre is a mean and needn't be a level. Weight in a distant band can pull a mark far out, and the centre too.", "Densities of states are of both spins, and are converged to about 5%, except beside narrow peaks and in dips. Those at the Fermi level are averaged over about 0.1 eV, so beside a steep edge they take in its tail.", "The rest of the states lies in shells that aren't named, such as most elements' outer s, or in no orbital, as between the atoms. Most metals' empty p shells aren't projected on, so their neighbours' counts and shares take in part of that weight."], "structure": {"cell": {"a": 4.147, "c": 10.977}, "sites": [["Mg", "2a", 0, 0, 0], ["Ni", "2b", 0, 0, 0.5], ["Ni", "8g", 0, 0.5, 0.1295], ["Ga", "4e", 0, 0, 0.2578]], "relaxed_in": "r²SCAN", "starting_structure": "a calculated one from the Alexandria database"}, "values": {"filled_shells": {"Ni 3d": {"electrons_per_atom": 9.0, "centre_eV": -1.89, "lower_mark_eV": -3.5, "upper_mark_eV": -0.6}, "Ga 4s": {"electrons_per_atom": 1.2, "centre_eV": -7.66, "lower_mark_eV": -10.6, "upper_mark_eV": -3.8}, "Ga 4p": {"electrons_per_atom": 2.6, "centre_eV": -4.45, "lower_mark_eV": -8.4, "upper_mark_eV": -1.5}}, "states_at_the_fermi_level_per_eV_per_atom": 0.53, "mean_states_per_eV_per_atom_in_ranges_from_the_fermi_level": {"−1.5 to 0 eV": 1.39, "−0.3 to 0 eV": 0.61, "0 to 0.3 eV": 0.53, "0 to 1.5 eV": 0.39}, "shares_at_the_fermi_level_percent": {"Ni 3d": 73, "Ga 4p": 12, "Ga 4s": 2, "the rest": 13}, "states_at_the_fermi_level_per_eV_per_atom_of_its_element": {"Ni 3d": 0.62, "Ga 4s": 0.042, "Ga 4p": 0.25}}, "ground_state": {"method": "r²SCAN", "program": "our DFT code", "energy_above_hull_meV_per_atom": 92, "magnetic_order": "none"}, "notes_on_the_results": {"notes": ["Within 1.5 eV of the Fermi level the density of states, per eV and atom and averaged over about 0.1 eV, is highest (3.17) at −0.70 eV. It stays above half of that from −0.83 to −0.53 eV. Within 1.5 eV of the Fermi level it is lowest (0.27) at the upper end of that range."]}, "run_times": {"this_property": ["Our DFT code, r²SCAN single point with density of states (8 atoms, 9×9×9 k-mesh, 17×17×17 k-mesh for the density of states): 17 s on 16 vCPUs (AMD EPYC)."]}}